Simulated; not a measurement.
{"formula": "Ca2ZnCrN4", "space_group": "Pmn2_1", "property": "effective masses", "method": {"name": "r²SCAN without spin–orbit coupling or phonons, as the bare bands' conductivity masses, averaged over each edge's carriers at 300 K", "program": "The DFT code and BoltzTraP2 26.3.1", "known_error": "We have no test on the edges of a gap that may lie between d levels, whose masses depend strongly on the functional."}, "notes": ["A carrier's mass is the harmonic mean over directions.", "The distance to the next band is the least at one k-point, among the states within 0.1 eV of the edge.", "Coordinates of k are in the reciprocal axes of the conventional cell.", "The remaining notes are on the crystal's structure and ground state.", "The gap in r²SCAN is typically 20 to 30% too narrow, by our tests."], "structure": {"cell": {"a": 6.658, "b": 5.703, "c": 5.57}, "sites": [["Ca", "4b", 0.2474, 0.2279, 0], ["Zn", "2a", 0, 0.7674, 0.0194], ["Cr", "2a", 0, 0.2055, 0.5236], ["N", "2a", 0, 0.0414, 0.2633], ["N", "2a", 0, 0.9977, 0.7478], ["N", "4b", 0.2215, 0.3647, 0.5513]], "relaxed_in": "r²SCAN", "starting_structure": "a calculated one from the Alexandria database"}, "values": {"electron_mass_mₑ": 1.2, "electron_masses_by_direction_mₑ": {"along a": 0.74, "along c": 1.0, "along b": 6.2}, "electron_density_of_states_mass_mₑ": 1.8, "effective_density_of_conduction_states_at_300_K_per_cm3": 6e+19, "conduction_bottom_at": "zone-boundary point k = (0, 0.5, 0)", "distance_to_the_next_conduction_band_eV": 0.94, "hole_mass_mₑ": 2.6, "hole_masses_by_direction_mₑ": {"along a": 1.5, "along b": 3.4, "along c": 5.0}, "hole_density_of_states_mass_mₑ": 4.1, "effective_density_of_valence_states_at_300_K_per_cm3": 2.1e+20, "valence_top_at": "Γ", "distance_to_the_next_valence_band_eV": 0.0}, "ground_state": {"method": "r²SCAN", "program": "dft", "energy_above_hull_meV_per_atom": 48, "magnetic_order": "none"}, "run_times": {"this_property": ["r²SCAN single point with band energies, 3 runs (16 atoms, 48 k-points): from 10 s (bands at 1 k-point) to 32 s (bands at 54 k-points) on 4 vCPUs (AMD EPYC), summing to 68 s.", "r²SCAN single point with band energies, 4 runs (16 atoms, 48 k-points): from 17 s (bands at 252 k-points) to 26 s (bands at 320 k-points) on 16 vCPUs (AMD EPYC), summing to 83 s.", "BoltzTraP2, band interpolation and Boltzmann transport (16 atoms, 5 bands, 586 irreducible k-points): 23 s on 4 vCPUs (AMD EPYC).", "Together these used 28 vCPU-minutes."]}}